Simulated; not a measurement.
{"formula": "Ni5Pt7", "space_group": "P-1", "property": "orbital make-up of the electronic states", "method": {"name": "r²SCAN, with Löwdin's projections of the states", "program": "our DFT code", "known_error": "In our tests on 61 crystals, our DFT code and VASP agreed within 0.05 eV on a centre and 1 point on a share nine times in ten, but another choice of orbitals often changes a share by 10 to 60% of itself, and typically moves a centre by 0.1 eV, or by 0.3 for an early metal's d and 0.7 for a metal's p."}, "notes": ["Our DFT code projects the states on free atoms' orbitals, made orthogonal by Löwdin's method, and our own script averages over energy, so counts and shares are approximate.", "A shell's centre is the mean energy of the middle 80% of its filled states, over all its element's atoms, and its marks are the means around their 10% and 90% points. Its count includes its share of the bonds, so a formally empty shell has one too.", "Energies are from the Fermi level, and states are counted down to −12 eV. A shell may have gaps between its marks, so its centre is a mean and needn't be a level. Weight in a distant band can pull a mark far out, and the centre too.", "Densities of states are of both spins, and are converged to about 5%, except beside narrow peaks and in dips. Those at the Fermi level are averaged over about 0.1 eV, so beside a steep edge they take in its tail.", "The rest of the states lies in shells that aren't named, such as most elements' outer s, or in no orbital, as between the atoms. Most metals' empty p shells aren't projected on, so their neighbours' counts and shares take in part of that weight.", "These states are calculated without spin–orbit coupling, which would split Pt 5d.", "The remaining notes are on the crystal's structure and ground state.", "r²SCAN can give a metal moments that are too large, or that the real one lacks, and can choose the wrong order."], "structure": {"cell": {"a": 4.661, "b": 5.342, "c": 7.066, "alpha": 68.31, "beta": 89.58, "gamma": 90.22}, "sites": [["Ni", "1a", 0, 0, 0], ["Ni", "2i", 0.1628, 0.0843, 0.3331], ["Ni", "2i", 0.3351, 0.6628, 0.6654], ["Pt", "1c", 0, 0.5, 0], ["Pt", "2i", 0.1694, 0.5878, 0.3357], ["Pt", "2i", 0.3271, 0.1506, 0.6571], ["Pt", "2i", 0.4968, 0.2459, 0.0064]], "relaxed_in": "r²SCAN", "starting_structure": "a calculated one from the Alexandria database"}, "values": {"filled_shells": {"Ni 3d": {"electrons_per_atom": 8.7, "centre_eV": -2.15, "lower_mark_eV": -4.4, "upper_mark_eV": -0.7}, "Pt 5d": {"electrons_per_atom": 9.0, "centre_eV": -3.71, "lower_mark_eV": -6.2, "upper_mark_eV": -0.9}}, "states_at_the_fermi_level_per_eV_per_atom": 0.95, "mean_states_per_eV_per_atom_in_ranges_from_the_fermi_level": {"−1.5 to 0 eV": 1.46, "−0.3 to 0 eV": 0.97, "0 to 0.3 eV": 1.02, "0 to 1.5 eV": 0.63}, "shares_at_the_fermi_level_percent": {"Ni 3d": 49, "Pt 5d": 43, "the rest": 8}, "states_at_the_fermi_level_per_eV_per_atom_of_its_element": {"Ni 3d": 1.11, "Pt 5d": 0.69}}, "ground_state": {"method": "r²SCAN", "program": "our DFT code", "energy_above_hull_meV_per_atom": 45, "magnetic_order": "ferromagnetic"}, "notes_on_the_results": {"notes": ["Within 1.5 eV of the Fermi level the density of states, per eV and atom and averaged over about 0.1 eV, is highest (1.94) at −1.40 eV. Within 1.5 eV of the Fermi level it is lowest (0.28) at +1.35 eV."]}, "run_times": {"this_property": ["Our DFT code, r²SCAN single point with density of states (12 atoms, 336 k-points, 1,820-point k-mesh for the density of states, spin-polarised): 16 min on 16 vCPUs (AMD EPYC)."]}}